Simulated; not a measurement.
{"material": "amorphous SiO₂/largely crystalline HfO₂ with an oxide layer of 75% Zr and 25% Nd", "family": "dipole layers between amorphous silica and largely crystalline hafnia", "design": {"dopant": "Zr", "codopant": "Nd", "share": 25}, "added_cations_1e14_per_cm2": {"Nd": 1.81, "Zr": 5.44}, "method": "Learned potentials made this structure. NEP89 quenched the two films, and PET-MAD relaxed them, and then, with every mass set to 25 u, melted the middle of the stack at 5000 K, held it at 3200 K for 4.5 ps, cooled it to 1400 K in 9 ps and then to 100 K, and relaxed it. r²SCAN in our DFT code at 500 eV (PAW, Γ point, dipole correction) then relaxed it for up to 12 steps, towards 0.12 eV/Å. Atoms tagged 0 stayed where the potentials put them, and those tagged 2 moved as one body. The undoped stacks' and crystalline oxides' values were calculated beforehand in our DFT code, with the same PAW files. A threshold shift is the vacuum step of a blank, which is the same stack with a layer of HfO₂, less this stack's. The learned potential is poor for open 4f shells, so it melted La in place of Nd, and only the DFT relaxation tells the two apart. There Nd is trivalent, with its 4f electrons held in the core, so their levels are left out of the gap.", "check_against_measurements": "This method missed its check: for six elements, differences between mean shifts were 0.32 V off, where 0.25 was allowed and predicting no change gives 0.44. That supports a large change's direction, and not its size. The other quantities are unchecked. No measured shift was compared for Nd. No measured shift was compared for Zr.", "limits": "There is no silicon channel, gate metal or fixed charge, and the layer was put at the interface by hand. The potentials have no explicit long-range electrostatics. PET-MAD's energies favour large dipoles more than r²SCAN's do, so it probably exaggerates differences between layers. The slab's free faces can set its gap. The melt's height is fixed by an assumed volume for each oxide, which the added thickness mostly repeats.", "note": "This is one small glass. Its step scatters from glass to glass by 0.6 to 1.2 V, depending on the layer, so only the mean of many is a prediction. A state's shares are as our DFT code divides it among the atoms, and another division would give other shares.", "caution": "Some of these results are doubtful; see the notes after them.", "zero_of_the_shifts": "The blank only adds HfO₂ to HfO₂, which should shift nothing, yet its vacuum step lies 0.26 ± 0.05 V from that of the stack with no layer, for an unknown cause. So the zero of these shifts is unsure by about that much, and those from the blank were mostly more negative than the measured ones. This layer's mean shift is negative from the blank and positive from the stack with no layer, so the calculation doesn't show which way it moves a threshold.", "threshold_shift_of_all_cells_V": {"mean": -0.208, "standard_error": 0.073, "cells": 128, "mean_from_the_stack_with_no_layer": 0.056}, "r2SCAN": {"vacuum_step_hafnia_less_silica_eV": -0.907, "slab_gap_eV": 4.097, "highest_filled_state_shares": {"Si": 0.0, "O": 0.96, "Hf": 0.04, "Nd": 0.0, "Zr": 0.0}, "lowest_empty_state_shares": {"Si": 0.01, "O": 0.35, "Hf": 0.19, "Nd": 0.0, "Zr": 0.45}, "threshold_shift_V": -0.698, "largest_force_left_eV_per_angstrom": 0.114, "dopants": {"Nd": {"effective_coordination_number": 4.09, "oxygen_bond_angstrom": 2.329, "share_of_its_oxygens_on_Si": 0.67, "share_of_its_oxygens_on_Hf": 0.33}, "Zr": {"effective_coordination_number": 5.73, "oxygen_bond_angstrom": 2.107, "share_of_its_oxygens_on_Si": 0.4, "share_of_its_oxygens_on_Hf": 0.56}}, "Si_O_Si_bridges": 40, "oxygens_on_one_Si": 16, "O_O_bonds": 0}, "structure_from_the_learned_potentials": {"cell_angstrom": [10.5, 10.5, 30.0], "elements": "Si Si O O Si O O Si O Si Si Si O O O O Si Si O O O O Si O O O O O Si O Si O O O O O Si O Si O Si O O O O O O O O O Si O Si Si Si Si O Si O O O O O Si Si O O O O O O Si O Hf O Hf O O O O O O O O O Hf O Hf Hf O O O O O O Hf Hf O Hf Hf O O O O O O Hf Hf O Hf Hf Hf O O Hf O Hf O O Hf O Hf O O Hf Hf O Hf O O O O O O Hf O O O O Hf O Hf O O Nd O O O O O O Zr O O Zr O Zr O O O O Zr Zr O Nd Zr O", "tags": "01100001000110100010110101011010010101101011100000010111000111101101010122212111112121121221121211112112222111212221222222221211222111221122111111111111111111111111111", "positions_angstrom": [[4.136, 7.156, 6.639], [9.797, 8.686, 17.169], [7.458, 3.283, 11.449], [8.192, 3.64, 8.957], [0.783, 10.255, 6.291], [3.46, 0.611, 9.323], [5.888, 6.121, 8.857], [2.101, 5.806, 11.435], [10.328, 5.417, 8.236], [1.398, 2.364, 6.784], [1.23, 7.497, 6.21], [7.609, 0.54, 13.178], [9.571, 2.609, 15.991], [1.045, 3.868, 6.36], [2.252, 2.985, 9.97], [9.166, 0.664, 9.156], [3.33, 0.616, 7.715], [4.938, 7.411, 9.254], [4.721, 8.52, 13.096], [4.761, 0.127, 7.176], [7.664, 0.517, 14.774], [7.425, 7.015, 11.59], [5.347, 4.935, 7.835], [2.897, 9.334, 11.144], [4.253, 4.158, 8.745], [0.157, 8.774, 18.587], [7.31, 9.97, 7.392], [1.366, 6.325, 10.09], [8.921, 6.65, 11.22], [4.71, 5.647, 6.52], [8.699, 3.643, 10.471], [0.608, 2.029, 8.165], [0.932, 1.259, 5.655], [1.176, 0.731, 10.5], [3.703, 7.352, 8.198], [3.388, 4.898, 11.138], [5.804, 9.42, 7.46], [4.956, 2.801, 10.772], [2.473, 6.474, 15.256], [8.168, 1.87, 7.01], [0.854, 2.192, 9.764], [9.794, 10.191, 6.887], [5.273, 3.642, 13.213], [6.228, 1.346, 12.695], [1.045, 5.082, 12.426], [0.265, 6.257, 5.767], [1.03, 7.616, 7.839], [5.348, 8.243, 6.392], [2.071, 10.156, 7.309], [5.714, 8.797, 8.964], [7.937, 3.423, 7.384], [10.1, 2.815, 10.551], [8.584, 0.428, 7.634], [2.807, 0.419, 10.829], [3.723, 3.66, 10.166], [0.222, 6.057, 13.454], [6.418, 3.913, 7.207], [10.377, 4.962, 6.673], [2.784, 7.264, 5.782], [4.653, 7.384, 10.806], [9.85, 7.088, 12.5], [9.155, 5.127, 10.875], [6.496, 3.002, 15.568], [0.256, 6.779, 9.004], [3.73, 8.165, 11.881], [7.474, 9.532, 12.523], [2.973, 2.084, 7.086], [9.549, 7.499, 9.888], [0.846, 8.879, 5.44], [9.866, 5.184, 14.484], [8.918, 4.305, 6.429], [6.003, 2.829, 12.018], [3.46, 0.42, 24.496], [10.08, 7.417, 23.033], [5.946, 2.168, 22.733], [5.976, 4.728, 19.079], [5.943, 5.667, 22.74], [4.575, 0.582, 20.829], [2.86, 8.618, 18.481], [4.89, 4.511, 20.72], [2.257, 3.818, 20.56], [9.892, 7.455, 20.937], [0.694, 9.166, 22.74], [1.237, 3.187, 16.537], [0.692, 5.668, 22.746], [9.306, 5.698, 20.172], [7.318, 0.863, 20.42], [2.167, 2.168, 24.125], [5.276, 4.518, 15.058], [8.708, 3.916, 24.501], [8.669, 2.173, 22.537], [8.342, 4.819, 16.95], [5.686, 5.286, 17.126], [3.422, 2.175, 22.541], [4.535, 7.383, 20.838], [10.079, 3.918, 23.03], [2.857, 3.614, 17.611], [0.114, 5.592, 18.629], [2.866, 1.934, 20.352], [5.866, 1.185, 19.2], [5.944, 9.167, 22.737], [1.894, 7.345, 20.286], [10.466, 7.318, 16.623], [3.42, 9.166, 22.544], [3.458, 3.917, 24.499], [8.666, 5.667, 22.544], [2.166, 5.666, 24.129], [3.801, 9.146, 20.201], [1.876, 1.927, 18.566], [8.939, 1.919, 20.325], [2.165, 9.166, 24.128], [0.559, 9.1, 20.482], [8.708, 0.42, 24.491], [8.707, 7.417, 24.503], [7.414, 9.166, 24.125], [4.312, 2.603, 18.93], [10.082, 0.418, 23.024], [6.267, 3.916, 24.55], [3.417, 5.667, 22.543], [7.416, 2.168, 24.121], [3.457, 7.417, 24.498], [4.832, 0.418, 23.026], [6.269, 0.419, 24.551], [1.017, 3.916, 24.557], [3.111, 5.648, 20.55], [7.414, 5.666, 24.128], [7.057, 3.075, 18.92], [0.491, 1.362, 17.064], [1.019, 0.418, 24.551], [1.017, 7.42, 24.56], [6.266, 7.418, 24.553], [3.87, 3.259, 15.98], [9.628, 3.838, 20.832], [5.684, 8.133, 16.733], [4.829, 3.917, 23.025], [8.668, 9.164, 22.542], [5.097, 10.356, 15.526], [8.208, 8.411, 17.417], [0.694, 2.169, 22.737], [4.829, 7.415, 23.027], [10.089, 0.368, 20.888], [7.836, 2.703, 16.901], [3.211, 5.482, 18.523], [2.143, 10.38, 20.451], [9.519, 10.064, 11.014], [4.864, 10.031, 18.556], [7.61, 8.254, 14.93], [3.716, 5.754, 14.611], [9.561, 1.822, 18.435], [2.604, 7.098, 12.24], [1.264, 6.93, 14.3], [6.966, 9.816, 16.204], [2.46, 0.403, 16.229], [7.022, 0.881, 17.517], [3.756, 9.451, 16.818], [3.231, 1.177, 12.161], [1.596, 7.021, 18.019], [6.53, 6.066, 14.596], [10.018, 10.126, 16.491], [2.779, 7.768, 16.181], [7.479, 5.903, 19.467], [10.257, 4.67, 16.362], [6.62, 7.789, 13.269], [8.937, 1.077, 12.462], [3.991, 1.427, 14.355], [7.083, 6.753, 16.472], [1.807, 5.503, 16.44]]}, "structure_after_r2SCAN": {"cell_angstrom": [10.5, 10.5, 30.0], "elements": "Si Si O O Si O O Si O Si Si Si O O O O Si Si O O O O Si O O O O O Si O Si O O O O O Si O Si O Si O O O O O O O O O Si O Si Si Si Si O Si O O O O O Si Si O O O O O O Si O Hf O Hf O O O O O O O O O Hf O Hf Hf O O O O O O Hf Hf O Hf Hf O O O O O O Hf Hf O Hf Hf Hf O O Hf O Hf O O Hf O Hf O O Hf Hf O Hf O O O O O O Hf O O O O Hf O Hf O O Nd O O O O O O Zr O O Zr O Zr O O O O Zr Zr O Nd Zr O", "tags": "01100001000110100010110101011010010101101011100000010111000111101101010122212111112121121221121211112112222111212221222222221211222111221122111111111111111111111111111", "positions_angstrom": [[4.136, 7.156, 6.639], [9.7, 8.955, 17.09], [7.419, 3.41, 11.458], [8.192, 3.64, 8.957], [0.783, 10.255, 6.291], [3.46, 0.611, 9.323], [5.888, 6.121, 8.857], [2.08, 5.851, 11.453], [10.328, 5.417, 8.236], [1.398, 2.364, 6.784], [1.23, 7.497, 6.21], [7.604, 0.645, 13.087], [9.446, 2.888, 15.939], [1.045, 3.868, 6.36], [2.231, 2.992, 9.951], [9.166, 0.664, 9.156], [3.33, 0.616, 7.715], [4.938, 7.411, 9.254], [4.706, 8.616, 13.061], [4.761, 0.127, 7.176], [7.654, 0.661, 14.682], [7.39, 7.091, 11.515], [5.347, 4.935, 7.835], [2.876, 9.367, 11.122], [4.253, 4.158, 8.745], [0.054, 9.048, 18.503], [7.31, 9.97, 7.392], [1.349, 6.358, 10.103], [8.879, 6.718, 11.146], [4.71, 5.647, 6.52], [8.681, 3.695, 10.476], [0.608, 2.029, 8.165], [0.932, 1.259, 5.655], [1.142, 0.748, 10.499], [3.703, 7.352, 8.198], [3.336, 4.911, 11.137], [5.804, 9.42, 7.46], [4.926, 2.838, 10.767], [2.392, 6.696, 15.2], [8.168, 1.87, 7.01], [0.822, 2.211, 9.764], [9.794, 10.191, 6.887], [5.201, 3.722, 13.192], [6.212, 1.429, 12.642], [1.004, 5.188, 12.465], [0.265, 6.257, 5.767], [1.03, 7.616, 7.839], [5.348, 8.243, 6.392], [2.071, 10.156, 7.309], [5.714, 8.797, 8.964], [7.937, 3.423, 7.384], [10.094, 2.884, 10.542], [8.584, 0.428, 7.634], [2.782, 0.452, 10.823], [3.689, 3.68, 10.16], [0.164, 6.233, 13.405], [6.418, 3.913, 7.207], [10.377, 4.962, 6.673], [2.784, 7.264, 5.782], [4.638, 7.398, 10.802], [9.824, 7.232, 12.391], [9.147, 5.192, 10.851], [6.412, 3.211, 15.532], [0.256, 6.779, 9.004], [3.72, 8.213, 11.858], [7.489, 9.628, 12.437], [2.973, 2.084, 7.086], [9.527, 7.542, 9.817], [0.846, 8.879, 5.44], [9.747, 5.431, 14.434], [8.918, 4.305, 6.429], [5.966, 2.915, 12.01], [3.322, 0.702, 24.403], [9.941, 7.7, 22.939], [5.808, 2.45, 22.639], [5.785, 5.006, 19.014], [5.805, 5.95, 22.646], [4.429, 0.862, 20.736], [2.739, 8.9, 18.378], [4.729, 4.754, 20.671], [2.094, 4.081, 20.47], [9.761, 7.721, 20.84], [0.556, 9.448, 22.647], [1.14, 3.443, 16.426], [0.554, 5.951, 22.652], [9.14, 5.98, 20.083], [7.165, 1.141, 20.342], [2.028, 2.451, 24.031], [5.201, 4.711, 15.007], [8.57, 4.199, 24.408], [8.531, 2.456, 22.444], [8.25, 5.103, 16.904], [5.572, 5.524, 17.031], [3.284, 2.457, 22.447], [4.395, 7.644, 20.737], [9.941, 4.2, 22.936], [2.746, 3.871, 17.516], [0.003, 5.872, 18.566], [2.726, 2.2, 20.268], [5.727, 1.456, 19.112], [5.806, 9.449, 22.644], [1.775, 7.645, 20.202], [10.382, 7.597, 16.538], [3.282, 9.448, 22.45], [3.319, 4.2, 24.406], [8.528, 5.949, 22.451], [2.027, 5.949, 24.036], [3.666, 9.407, 20.113], [1.736, 2.189, 18.475], [8.774, 2.208, 20.255], [2.027, 9.448, 24.034], [0.409, 9.388, 20.404], [8.57, 0.703, 24.398], [8.568, 7.7, 24.409], [7.276, 9.448, 24.032], [4.172, 2.879, 18.839], [9.944, 0.7, 22.931], [6.129, 4.199, 24.457], [3.279, 5.949, 22.449], [7.278, 2.451, 24.028], [3.318, 7.699, 24.404], [4.694, 0.701, 22.933], [6.131, 0.702, 24.457], [0.879, 4.198, 24.463], [2.94, 5.907, 20.478], [7.276, 5.949, 24.034], [6.895, 3.366, 18.874], [0.35, 1.658, 16.998], [0.881, 0.701, 24.457], [0.878, 7.702, 24.467], [6.128, 7.7, 24.46], [3.77, 3.471, 15.907], [9.468, 4.132, 20.74], [5.591, 8.386, 16.677], [4.69, 4.2, 22.932], [8.53, 9.446, 22.449], [5.035, 10.595, 15.44], [8.117, 8.669, 17.356], [0.556, 2.452, 22.644], [4.691, 7.698, 22.933], [9.945, 0.662, 20.79], [7.732, 2.997, 16.89], [3.136, 5.742, 18.458], [2.006, 10.648, 20.364], [9.521, 10.072, 11.013], [4.747, 10.291, 18.478], [7.517, 8.44, 14.889], [3.623, 5.942, 14.568], [9.419, 2.126, 18.36], [2.603, 7.146, 12.23], [1.184, 7.15, 14.232], [6.888, 10.074, 16.142], [2.422, 0.66, 16.087], [6.906, 1.15, 17.444], [3.683, 9.686, 16.731], [3.187, 1.228, 12.147], [1.488, 7.302, 17.948], [6.462, 6.24, 14.53], [9.912, 10.401, 16.422], [2.71, 8.002, 16.094], [7.31, 6.165, 19.368], [10.156, 4.937, 16.311], [6.598, 7.908, 13.205], [8.932, 1.169, 12.362], [3.88, 1.644, 14.335], [6.981, 7.002, 16.421], [1.708, 5.754, 16.395]]}, "notes_on_the_results": {"known_limit": "Where our DFT code holds a lanthanide's 4f shell in the core, it uses pslibrary's PAW files with an added f projector. That projector was set by agreement with VASP, so a repeat in VASP isn't wholly independent. "}, "run_times": ["melt and quench of 2 cells with the learned potential PET-MAD, 64 runs (167 atoms): 2,151 to 5,577 s each on 4 vCPUs (AMD EPYC, Intel Xeon).", "r²SCAN relaxation in our DFT code, 128 runs (167 atoms): 138 to 775 s each on 16 vCPUs (AMD EPYC, Intel Xeon).", "HSE06 single point in our DFT code, 4 runs (167 atoms): 468 to 963 s each on 16 vCPUs (AMD EPYC, Intel Xeon)."]}